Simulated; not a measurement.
{"series": "added O (3 for each (1×1) cell), on bare (110) faces of the class: compound semiconductor", "what_changes": "the material, and with it the slab's cell and thickness", "about": "These values are gathered from the members' own records, and the series may have further members that aren't given here. A pair of members is compared in the methods that have both. The methods disagree on it if two put it in opposite orders, each by more than any stated margin, and it's otherwise too close to tell if one is within that margin. Signs are counted likewise. A percentage is null where the mean size is within the margin. Agreement between methods doesn't show that they're right.", "quantities": [{"quantity": "the mean energy of 1/2 O₂(g) → O(surface), in eV", "methods_and_checks": ["r²SCAN+rVV10, on the lowest structures that a search on learned potentials and DFT's relaxations found. A mean or a change counts from the starting surface. RPBE, rev-vdW-DF2 and HSE06 are single points on the r²SCAN+rVV10 structures and lattice, and of those only rev-vdW-DF2 has dispersion. The cell keeps the untreated lattice, so a modified layer can be strained. Energies have no zero-point, thermal or spin–orbit terms, and none is a barrier. Against measurements, r²SCAN+rVV10 overbound atoms on metals by a mean 12% of their bonds (28% for halogens), where RPBE erred by 5%, and its shifts of levels were off by 38%. Both missed our marks. No binding energy was checked on a semiconductor."], "members": [{"member": "bare GaAs(110), at 13.3 per nm²", "note": "Back bonds broken in the cell: 18. Added atoms that lie beneath a neighbour: 6. Atoms other than H, N, O, S and halogens that lie over 1.2 Å from the starting places that they best match: 1 As (up to 1.5 Å) and 3 Ga (up to 1.6 Å).", "r²SCAN+rVV10": -2.56, "RPBE": -2.07, "rev-vdW-DF2": -2.45, "HSE06": -2.36}, {"member": "bare InP(110), at 12.2 per nm²", "note": "Back bonds broken in the cell: 17. Added atoms that lie beneath a neighbour: 6. Atoms other than H, N, O, S and halogens that lie over 1.2 Å from the starting places that they best match: 3 In (up to 4.2 Å; 1 lifted by over 1.5 Å, and at most 3.3) and 2 P (up to 3.8 Å). New bonds among the surface's own atoms: 1 In–P and 1 In–In.", "r²SCAN+rVV10": -3.13, "RPBE": -2.6, "rev-vdW-DF2": -2.97, "HSE06": -2.95}], "agreement": {"margin": 0.03, "all methods": {"on_each_member's_sign": {"agree": 2, "disagree": 0}, "on_each_pair's_order": {"agree": 1, "disagree": 0}}, "RPBE against r²SCAN+rVV10": {"on_each_member's_sign": {"agree": 2, "disagree": 0}, "on_each_pair's_order": {"agree": 1, "disagree": 0}, "mean_difference": 0.51, "mean_absolute_difference_as_percent_of_the_mean_size": 17.9, "mean_absolute_difference_in_changes_between_members_as_percent_of_their_mean_size": 7.0}, "rev-vdW-DF2 against r²SCAN+rVV10": {"on_each_member's_sign": {"agree": 2, "disagree": 0}, "on_each_pair's_order": {"agree": 1, "disagree": 0}, "mean_difference": 0.135, "mean_absolute_difference_as_percent_of_the_mean_size": 4.7, "mean_absolute_difference_in_changes_between_members_as_percent_of_their_mean_size": 8.8}, "HSE06 against r²SCAN+rVV10": {"on_each_member's_sign": {"agree": 2, "disagree": 0}, "on_each_pair's_order": {"agree": 1, "disagree": 0}, "mean_difference": 0.19, "mean_absolute_difference_as_percent_of_the_mean_size": 6.7, "mean_absolute_difference_in_changes_between_members_as_percent_of_their_mean_size": 3.5}}}, {"quantity": "the rise of the vacuum level over the slab's inside, in eV", "methods_and_checks": ["r²SCAN+rVV10, on the lowest structures that a search on learned potentials and DFT's relaxations found. A mean or a change counts from the starting surface. RPBE, rev-vdW-DF2 and HSE06 are single points on the r²SCAN+rVV10 structures and lattice, and of those only rev-vdW-DF2 has dispersion. The cell keeps the untreated lattice, so a modified layer can be strained. Energies have no zero-point, thermal or spin–orbit terms, and none is a barrier. Against measurements, r²SCAN+rVV10 overbound atoms on metals by a mean 12% of their bonds (28% for halogens), where RPBE erred by 5%, and its shifts of levels were off by 38%. Both missed our marks. No binding energy was checked on a semiconductor. A rebuilt layer's shift of levels depends on the structure that its search ended in, which all the methods share. In 76 such layers a second search moved it by a mean 22% (0.24 eV) in r²SCAN+rVV10, and by up to 2 eV, with a change of sign. It moved 78 plain overlayers' shifts by a mean 4%, and seven of those by 0.05 to 0.5 eV."], "members": [{"member": "bare GaAs(110), at 13.3 per nm²", "r²SCAN+rVV10": 0.39, "RPBE": 0.37, "rev-vdW-DF2": 0.39, "HSE06": 0.43}, {"member": "bare InP(110), at 12.2 per nm²", "r²SCAN+rVV10": 0.36, "RPBE": 0.34, "rev-vdW-DF2": 0.39, "HSE06": 0.41}], "agreement": {"margin": 0.03, "all methods": {"on_each_member's_sign": {"agree": 2, "disagree": 0}, "on_each_pair's_order": {"agree": 0, "disagree": 0, "too_close_to_tell": 1}}, "RPBE against r²SCAN+rVV10": {"on_each_member's_sign": {"agree": 2, "disagree": 0}, "on_each_pair's_order": {"agree": 0, "disagree": 0, "too_close_to_tell": 1}, "mean_difference": -0.02, "mean_absolute_difference_as_percent_of_the_mean_size": 5.3, "mean_absolute_difference_in_changes_between_members_as_percent_of_their_mean_size": 0.0}, "rev-vdW-DF2 against r²SCAN+rVV10": {"on_each_member's_sign": {"agree": 2, "disagree": 0}, "on_each_pair's_order": {"agree": 0, "disagree": 0, "too_close_to_tell": 1}, "mean_difference": 0.015, "mean_absolute_difference_as_percent_of_the_mean_size": 4.0, "mean_absolute_difference_in_changes_between_members_as_percent_of_their_mean_size": 100.0}, "HSE06 against r²SCAN+rVV10": {"on_each_member's_sign": {"agree": 2, "disagree": 0}, "on_each_pair's_order": {"agree": 0, "disagree": 0, "too_close_to_tell": 1}, "mean_difference": 0.045, "mean_absolute_difference_as_percent_of_the_mean_size": 12.0, "mean_absolute_difference_in_changes_between_members_as_percent_of_their_mean_size": 33.3}}}]}